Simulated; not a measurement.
{"formula": "CdAl2SeS3", "space_group": "P1", "property": "Bader charges", "method": {"name": "r²SCAN, with Bader's analysis of the density", "program": "our DFT code", "known_error": "In our tests on over 100 crystals, our DFT code's and VASP's mean charges of an element differed by 0.01 e in the median, and by about 0.3 e at most, in perchlorates, where our DFT code's match a calculation with all the electrons."}, "notes": ["A Bader charge is not an oxidation state: in a salt it's usually smaller, and in an alloy it also counts how the atoms share the space.", "Our own script averages the atoms' charges, and gives any maximum of the density on a bond between two like atoms of a non-metal or metalloid to those atoms.", "The remaining notes are on the crystal's structure and ground state.", "The gap in r²SCAN is typically 20 to 30% too narrow, by our tests."], "structure": {"cell": {"a": 5.623, "b": 5.688, "c": 6.467, "alpha": 115, "beta": 115.12, "gamma": 90.73}, "sites": [["Cd", "1a", 0, 0, 0], ["Al", "1a", 0.5072, 0.4924, 1.0004], ["Al", "1a", 0.7615, 0.2574, 0.5093], ["Se", "1a", 0.4109, 0.8642, 0.285], ["S", "1a", 0.1349, 0.1506, 0.7373], ["S", "1a", 0.6126, 0.5847, 0.7377], ["S", "1a", 0.8573, 0.3916, 0.2651]], "relaxed_in": "r²SCAN", "starting_structure": "a calculated one from the Open Quantum Materials Database"}, "values": {"mean_charges_e": {"Cd": 0.93, "Al": 2.32, "Se": -1.31, "S": -1.42}, "mean_basin_volumes_Å3": {"Cd": 20.3, "Al": 5.5, "Se": 36.0, "S": 32.6}}, "ground_state": {"method": "r²SCAN", "program": "our DFT code", "energy_above_hull_meV_per_atom": 3, "magnetic_order": "none"}, "run_times": {"this_property": ["Our DFT code, r²SCAN single point with Bader charges (7 atoms, 280 k-points): 12 s on 16 vCPUs (Intel Xeon)."]}}